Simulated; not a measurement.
{"formula": "NiAuSn6", "space_group": "R-3", "property": "Mössbauer parameters", "of": {"nucleus": "119Sn"}, "method": {"name": "r²SCAN", "program": "dft", "known_error": "In our tests its isomer shifts missed 27 measured ones by 0.12 mm/s on average, and its splittings were typically a quarter off, and too large for tin(II)."}, "notes": ["The parameters are for atoms at rest. Velocities are for the γ ray of 23.87 keV. The splitting has the sign of eQVzz, for the excited level's tabulated quadrupole moment Q of −132 mb (Stone, IAEA, INDC(NDS)-0833, 2021).", "The isomer shift is against CaSnO₃ or SnO₂, from the density at the nucleus by a straight line that is fitted to the measured shifts of 27 sites. How well it ranks similar crystals hasn't been tested.", "Spin–orbit coupling is left out, which can move the gradients at and beside Au and Sn. In our tests it moved some heavy elements' by next to nothing, and Bi's in Bi₂Se₃ by over half.", "The remaining notes are on the crystal's structure and ground state.", "r²SCAN puts grey tin, the reference for Sn, about 0.1 eV per atom too far below white tin, the metal (against the real difference in Mehl et al., arXiv:2010.07168). So a metal's formation energy can be about 0.1 eV too high for each Sn atom, as our fit to measured intermetallics also finds, with a wide scatter. That changes its energy above the hull only where elemental Sn is a competing phase."], "structure": {"cell": {"a": 6.415, "c": 16.162}, "sites": [["Ni", "3a", 0, 0, 0], ["Au", "3b", 0, 0, 0.5], ["Sn", "18f", 0.0317, 0.3981, 0.4149]], "relaxed_in": "r²SCAN", "starting_structure": "a calculated one from the Alexandria database"}, "values": {"sites": {"Sn": {"isomer_shift_mm_per_s": 2.49, "quadrupole_splitting_mm_per_s": 1.22, "Vzz_1e21_V_per_m2": -14.5, "asymmetry": 0.29, "Vzz_axis": "towards a neighbouring Ni"}}}, "ground_state": {"method": "r²SCAN", "program": "dft", "energy_above_hull_meV_per_atom": 119, "magnetic_order": "none"}, "notes_on_the_results": {"notes": ["By Löwdin's projections, Sn's valence shell holds 1.62 s and 2.46 p electrons, of which the p orbital along the axis of Vzz holds 0.91 electrons, and the two across it 0.78 each on average. These counts move charge from anions to cations, so they compare only between sites with like neighbours, and to about 0.03 electron. In our tests an imbalance of under 0.2 electron followed the gradient poorly. In a few test crystals an s electron was worth about +3.6 mm/s of shift, and a p electron −0.4."]}, "run_times": {"this_property": ["r²SCAN single point with electric field gradients, 2 runs (8 atoms): 22 s (10×10×10 k-mesh) and 40 s (13×13×13 k-mesh) on 16 vCPUs (Intel Xeon).", "r²SCAN single point (8 atoms, 8×8×8 k-mesh): 67 s on 4 vCPUs (Intel Xeon).", "Together these used 21 vCPU-minutes."]}}